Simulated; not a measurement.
{"formula": "LaGaO3", "space_group": "P4/mbm", "property": "orbital make-up of the electronic states", "method": {"name": "r²SCAN, with Löwdin's projections of the states", "program": "our DFT code", "known_error": "In our tests on 61 crystals, our DFT code and VASP agreed within 0.05 eV on a centre and 1 point on a share nine times in ten, but another choice of orbitals often changes a share by 10 to 60% of itself, and typically moves a centre by 0.1 eV, or by 0.3 for an early metal's d and 0.7 for a metal's p."}, "notes": ["Our DFT code projects the states on free atoms' orbitals, made orthogonal by Löwdin's method, and our own script averages over energy, so counts and shares are approximate.", "A shell's centre is the mean energy of the middle 80% of its filled states, over all its element's atoms, and its marks are the means around their 10% and 90% points. Its count includes its share of the bonds, so a formally empty shell has one too.", "What a shell has below the lowest energy that is counted, as in the 2s bands of N, O and F, is left out, so its count can be short.", "Energies are from the valence-band top, and states are counted down to −12 eV, or −17 for Ga 4s. A shell may have gaps between its marks, so its centre is a mean and needn't be a level. Weight in a distant band can pull a mark far out, and the centre too.", "The shares of the highest filled and the lowest empty state are means over any states that are degenerate with them. Those within 0.3 eV can differ, since a flatter band nearby can outweigh that state.", "The rest of the states lies in shells that aren't named, such as most elements' outer s, or in no orbital, as between the atoms. Most metals' empty p shells aren't projected on, so their neighbours' counts and shares take in part of that weight.", "The d shell of La is wide enough to take in part of the neighbours' states, so its weight in the filled states can be too high.", "The f shell of La is empty in the free atom, so its count is mixed in from other states, and its weight in the filled states depends much on the projection.", "r²SCAN puts the empty f levels of La too low, so their share of the lowest empty states can be too high.", "The remaining notes are on the crystal's structure and ground state.", "The gap in r²SCAN is typically 20 to 30% too narrow, by our tests."], "structure": {"cell": {"a": 5.464, "c": 3.935}, "sites": [["La", "2c", 0, 0.5, 0.5], ["Ga", "2a", 0, 0, 0], ["O", "2b", 0, 0, 0.5], ["O", "4g", 0.2061, 0.7061, 0]], "relaxed_in": "r²SCAN", "starting_structure": "a calculated one from the Alexandria database"}, "values": {"filled_shells": {"La 5d": {"electrons_per_atom": 1.1, "centre_eV": -2.41, "lower_mark_eV": -4.5, "upper_mark_eV": -1.0}, "La 4f": {"electrons_per_atom": 0.2, "centre_eV": -1.41, "lower_mark_eV": -3.7, "upper_mark_eV": -0.4}, "Ga 4s": {"electrons_per_atom": 0.5, "centre_eV": -5.95, "lower_mark_eV": -8.3, "upper_mark_eV": -3.0}, "Ga 4p": {"electrons_per_atom": 0.7, "centre_eV": -3.64, "lower_mark_eV": -5.5, "upper_mark_eV": -1.7}, "O 2p": {"electrons_per_atom": 4.9, "centre_eV": -1.9, "lower_mark_eV": -4.7, "upper_mark_eV": -0.4}}, "shares_within_0.3_eV_of_the_valence_band_top_percent": {"O 2p": 94, "La 4f": 2, "La 5d": 1, "the rest": 3}, "shares_within_0.3_eV_of_the_conduction_band_bottom_percent": {"La 5d": 85, "La 4f": 7, "O 2p": 3, "the rest": 5}, "shares_of_the_highest_filled_state_percent": {"O 2p": 94, "La 4f": 4, "the rest": 3}, "shares_of_the_lowest_empty_state_percent": {"La 5d": 92, "O 2p": 2, "the rest": 6}}, "ground_state": {"method": "r²SCAN", "program": "our DFT code", "energy_above_hull_meV_per_atom": 23, "magnetic_order": "none"}, "notes_on_the_results": {"notes": ["The remaining notes are on the crystal's structure and ground state.", "The crystal's relaxation began in space group Pmc2_1 with 10 atoms in the primitive cell, and ended within 0.03 Å of the higher symmetry of space group P4/mbm.", "The crystal lies 23 meV per atom above another structure of this formula, a measured one (COD 1526869) in space group Pnma."]}, "run_times": {"this_property": ["Our DFT code, r²SCAN single point with density of states (10 atoms, 175 k-points, 1,400-point k-mesh for the density of states): 21 s on 16 vCPUs (AMD EPYC)."]}}